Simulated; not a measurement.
{"material": "P4₁2₁2 Ti₅Si₄(101) on P6₄22 TaSi₂(10-10)", "family": "joints between two conductors", "design": {"substrate": "TaSi2", "film": "Ti5Si4", "fit": 1}, "method": "One abrupt interface between two stoichiometric slabs in vacuum, at 0 K, with the film strained to the substrate. Indices are on the axes of each space group's standard setting. Each crystal was relaxed beforehand in r²SCAN+rVV10 in VASP. The learned potential PET-MAD ranked its faces and endings, and with D3 chose the arrangement, and but for magnetic metals and some other magnets set the film's thinning and inner displacements and each slab's far face, which DFT holds as they are. r²SCAN+rVV10 in our DFT code (PAW, 480 eV, dipole correction) relaxed up to 6 Å on each side of the interface, and the same atoms of each slab alone, for up to three pairs of endings. The values are those of the pair with the highest work of separation less the cost of its two cuts, which is the potential's less what the bare slabs gain in DFT.", "check_against_measurements": {"summary": "The works were compared with published values for 30 pairs. The 6 pairs of solid elements, whose values rest on estimated surface energies, were 0.27 J/m² off (root mean square), but the 24 of a metal on a carbide, nitride or boride, mostly measured as liquid drops and then raised by 28% (the median by which the solid metals' calculated surface energies exceed their liquids' measured surface tensions), were 1.3 J/m² too high on average, and their differences hardly beat predicting none (1.15 against 1.26 J/m²). The work functions of 41 faces, nearly all of elements, were 0.31 eV off, and 0.11 eV too low on average. Works between other compounds, and the distance, are unchecked. About a fifth of the library was added after this comparison: most of its magnets, ordered alloys and semimetals, every crystal of over 24 atoms, and those with Pr, Nd or a noble gas.", "properties": {"work of separation": {"bar": "missed, with an error in a change of 1.18 J/m², against a bar of 0.45 and 1.44 for predicting no change", "least_change_taken_as_resolved": "1.45 J/m²"}, "contact potential": {"bar": "missed, with an error in a change of 0.41 eV, against a bar of 0.30 and 0.82 for predicting no change", "least_change_taken_as_resolved": "0.45 eV"}}}, "warnings": ["Only those faces of Ti₅Si₄ that have small cells were tried, so it may have one of lower energy.", "Nothing tests how far the two crystals would react in time, or whether this interface could be grown. Other faces, endings or oxygen contents can give very different values."], "substrate": {"formula": "TaSi2", "space_group": "P6_422", "lattice_lengths_A": [4.767, 4.767, 6.553], "face": "(10-10)", "cells_in_the_ending": 1, "outer_planes_before_relaxing": "Ta, Si₂ at 0.7 Å, Si at 1.3 Å, Ta₂ at 2.1 Å", "on_the_relaxed_bare_face": "each element's outermost atom lies at a depth of 0.0 Å for Ta and 0.3 Å for Si", "bare_work_function_eV": 3.83}, "film": {"formula": "Ti5Si4", "space_group": "P4_12_12", "lattice_lengths_A": [6.679, 6.679, 12.144], "face": "(101)", "cells_in_the_ending": 1, "outer_planes_before_relaxing": "TiSi, Si at 0.4 Å, Ti₂Si at 0.9 Å, Ti₄ at 1.4 Å (the cut goes through a plane of TiSi₄, and leaves it partly filled, with TiSi)", "on_the_relaxed_bare_face": "each element's outermost atom lies at a depth of 0.0 Å for Si and 0.7 Å for Ti", "note": "The lattice lengths are the unstrained crystal's, and the bare levels the strained film's.", "bare_work_function_eV": 4.47}, "fit": "1 cell of Ti₅Si₄(101) on 3 of TaSi₂(10-10), with [010] along [0001], in 93.7 Å² and 153 atoms; the film is strained by +3.2% and −1.9% in the plane and −0.2% along its normal", "values": {"work_of_separation_J_per_m2": 3.6, "shortest_distance_across_A": 2.36, "contact_potential_eV": 0.64}, "standard_errors": {}, "definitions": {"work_of_separation_J_per_m2": "The energy to part the interface into two relaxed slabs, with the film still strained.", "shortest_distance_across_A": "The shortest distance between an atom of the substrate and one of the film.", "contact_potential_eV": "The film's work function less the substrate's, on the bare faces that join."}, "search": ["the learned potential PET-MAD, with D3's dispersion, relaxed 96 placings of 6 pairs of endings, and has a work of separation of 3.86 J/m² for this one", "TaSi₂ ends, before relaxing and in one cell of its face, in Ta, Si₂ at 0.7 Å, Si at 1.3 Å, Ta₂ at 2.1 Å", "Ti₅Si₄ ends, before relaxing and in one cell of its face, in TiSi, Si at 0.4 Å, Ti₂Si at 0.9 Å, Ti₄ at 1.4 Å (the cut goes through a plane of TiSi₄, and leaves it partly filled, with TiSi)", "Ti₅Si₄ is chiral, and the search may have laid it in either hand"], "other_endings": ["in the same DFT with Ti₅Si₄ ending in Si₃, TiSi at 0.5 Å, Ti₂Si at 1.0 Å, Ti₄ at 1.6 Å (the cut goes through a plane of Si₄, and leaves it partly filled, with Si₃), which ranks 0.17 J/m² behind: contact potential +0.93 eV and work of separation 3.43 J/m², with a bare work function of 4.76 eV for Ti₅Si₄ and Si–Si nearest across (its joined cell's furthest atom, of Si, moved 2.07 Å; less sure, for a rearranged joined cell)", "in the same DFT with Ti₅Si₄ ending in Si₂, TiSi at 0.4 Å, Ti₂Si at 0.9 Å, Ti₄ at 1.5 Å (the cut goes through a plane of Si₄, and leaves it partly filled, with Si₂), which ranks 0.30 J/m² behind: contact potential +0.82 eV and work of separation 3.24 J/m², with a bare work function of 4.66 eV for Ti₅Si₄ and Si–Si nearest across (its joined cell's furthest atom, of Si, moved 1.17 Å)"], "bonding": "shortest distance across 2.36 Å (Si–Si, the film's atom first); contacts within 1.17 times their covalent radii and 0.7 Å of both atoms' shortest: Si–Si 3.2 per nm² at 2.36–2.54 Å, Ti–Si 14.9 per nm² at 2.40–3.09 Å, Si–Ta 6.4 per nm² at 2.52–2.88 Å, Ti–Ta 7.5 per nm² at 2.68–2.98 Å", "structure": {"cell_A": [[0.0, 6.553, 0.0], [-14.302, 0.0, 0.0], [0.0, 0.0, 38.4]], "symbols": "Si Si Si Ta Ta Si Si Si Ta Si Si Si Ta Ta Si Si Si Ta Si Si Si Ta Ta Si Si Si Ta Si Si Si Ta Ta Si Si Si Ta Si Si Si Ta Ta Si Si Si Ta Si Si Si Ta Ta Si Si Si Ta Si Si Si Ta Ta Si Si Si Ta Si Si Si Ta Ta Si Si Si Ta Si Si Si Ta Ta Si Si Si Ta Si Si Si Ti Si Ti Ti Si Ti Ti Ti Ti Ti Ti Si Si Si Ti Si Si Ti Si Si Si Ti Ti Ti Ti Ti Ti Si Ti Ti Si Ti Si Si Si Si Ti Si Ti Ti Si Ti Ti Ti Ti Ti Ti Si Si Si Ti Si Si Ti Si Si Si Ti Ti Ti Ti Ti Ti Si Ti Ti Si Ti Si", "substrate_atoms": 81, "positions_from_the_learned_potential_A": [[-6.13, 6.34, 7.58], [-8.16, 2.4, 7.58], [-4.77, 4.37, 8.0], [-8.4, 0.01, 8.73], [-5.9, 2.18, 8.73], [-7.15, 4.37, 9.36], [-8.26, 2.17, 10.16], [-6.04, 0.02, 10.16], [-9.54, 4.37, 10.78], [-8.3, 6.53, 11.43], [-6.01, 2.2, 11.44], [-7.15, 4.37, 12.05], [-5.96, 0.0, 12.81], [-8.34, 2.18, 12.81], [-9.53, 4.36, 13.55], [-5.92, 2.17, 14.21], [-8.41, 6.54, 14.21], [-7.14, 4.37, 14.85], [-5.93, 6.54, 15.57], [-8.36, 2.15, 15.5], [-4.79, 4.4, 16.15], [-8.33, 6.51, 16.91], [-5.98, 2.18, 16.88], [-7.04, 4.39, 17.78], [-8.2, 2.2, 18.21], [-5.37, 0.36, 18.9], [-9.54, 4.35, 18.74], [-1.36, 6.34, 7.58], [-3.39, 2.4, 7.58], [-0.0, 4.37, 8.0], [-3.64, 0.01, 8.73], [-1.13, 2.18, 8.73], [-2.38, 4.37, 9.36], [-3.49, 2.17, 10.16], [-1.27, 0.02, 10.16], [-4.77, 4.37, 10.78], [-3.53, 6.53, 11.43], [-1.24, 2.2, 11.44], [-2.39, 4.37, 12.05], [-1.19, 0.0, 12.81], [-3.58, 2.18, 12.81], [-4.77, 4.37, 13.56], [-1.12, 2.2, 14.2], [-3.65, 0.0, 14.22], [-2.38, 4.39, 14.84], [-1.14, 0.04, 15.49], [-3.66, 2.19, 15.45], [-14.29, 4.39, 16.01], [-3.59, 0.04, 16.91], [-1.22, 2.23, 16.86], [-2.35, 4.44, 17.58], [-3.69, 2.38, 17.99], [-1.24, 0.02, 18.28], [-4.67, 4.45, 18.94], [-10.9, 6.34, 7.58], [-12.93, 2.4, 7.58], [-9.54, 4.37, 8.0], [-13.17, 0.01, 8.73], [-10.66, 2.18, 8.73], [-11.92, 4.37, 9.36], [-13.03, 2.17, 10.16], [-10.8, 0.02, 10.16], [-0.0, 4.37, 10.78], [-13.06, 6.53, 11.43], [-10.77, 2.2, 11.44], [-11.92, 4.37, 12.05], [-10.73, 0.0, 12.81], [-13.11, 2.18, 12.81], [-14.29, 4.38, 13.52], [-10.66, 2.16, 14.24], [-13.16, 0.02, 14.23], [-11.9, 4.37, 14.81], [-10.68, 6.51, 15.59], [-13.15, 2.19, 15.55], [-9.5, 4.33, 16.11], [-13.15, 0.06, 16.96], [-10.64, 2.13, 16.91], [-11.84, 4.31, 17.49], [-12.64, 2.12, 18.67], [-9.93, 0.38, 18.85], [-14.13, 4.48, 18.55], [-11.43, 3.54, 30.82], [-12.53, 0.67, 30.75], [-1.84, 5.69, 30.81], [-13.73, 4.83, 30.35], [-5.07, 2.51, 30.25], [-0.62, 1.2, 30.12], [-2.78, 3.59, 29.73], [-8.3, 5.81, 29.78], [-10.97, 5.6, 29.53], [-6.07, 4.62, 29.16], [-3.74, 0.4, 29.57], [-9.06, 3.45, 29.31], [-11.91, 2.32, 28.74], [-6.96, 1.31, 29.03], [-9.53, 0.98, 28.67], [-13.19, 0.07, 28.56], [-0.39, 3.23, 28.56], [-1.31, 5.73, 28.22], [-2.15, 1.61, 28.07], [-3.81, 4.97, 27.89], [-4.59, 2.47, 27.67], [-5.51, 0.04, 27.5], [-7.12, 3.22, 27.4], [-10.63, 4.33, 27.38], [-13.24, 4.61, 27.09], [-8.29, 5.6, 27.06], [-11.22, 0.21, 26.81], [-2.12, 3.65, 26.59], [-14.21, 1.34, 26.52], [-9.36, 2.32, 26.55], [-11.96, 2.69, 26.15], [-3.16, 0.31, 26.01], [-5.46, 4.58, 25.95], [-0.9, 5.54, 25.61], [-6.41, 1.36, 25.46], [-4.05, 2.65, 25.18], [-7.76, 3.67, 25.12], [-9.09, 0.41, 25.03], [-12.83, 5.91, 25.0], [-10.45, 4.65, 24.71], [-1.72, 2.26, 24.56], [-11.43, 1.28, 24.24], [-13.74, 3.56, 24.21], [-4.97, 5.99, 23.98], [-7.56, 5.58, 23.53], [-2.75, 4.57, 23.65], [-0.45, 0.36, 23.66], [-5.68, 3.51, 23.32], [-8.61, 2.36, 23.1], [-3.73, 1.41, 23.02], [-6.33, 1.08, 22.69], [-9.78, 0.05, 22.75], [-11.41, 3.29, 22.76], [-12.27, 5.74, 22.47], [-13.11, 1.63, 22.38], [-0.44, 4.84, 22.21], [-1.31, 2.43, 21.97], [-2.16, 6.45, 21.85], [-3.77, 3.4, 21.43], [-7.24, 4.32, 21.35], [-9.88, 4.6, 21.37], [-4.94, 5.77, 21.37], [-7.93, 0.15, 20.61], [-13.1, 3.55, 20.8], [-10.98, 1.42, 20.91], [-5.9, 2.29, 20.47], [-8.63, 2.58, 20.49], [-14.07, 0.19, 20.47], [-1.98, 4.63, 20.15], [-11.82, 5.56, 19.76], [-2.97, 1.17, 19.95], [-0.77, 2.36, 19.48]], "relaxed_positions_A": [[-6.13, 6.34, 7.58], [-8.16, 2.4, 7.58], [-4.77, 4.37, 8.0], [-8.4, 0.01, 8.73], [-5.9, 2.18, 8.73], [-7.15, 4.37, 9.36], [-8.26, 2.17, 10.16], [-6.04, 0.02, 10.16], [-9.54, 4.37, 10.78], [-8.3, 6.53, 11.43], [-6.01, 2.2, 11.44], [-7.15, 4.37, 12.05], [-5.96, 0.0, 12.81], [-8.34, 2.18, 12.81], [-9.54, 4.36, 13.56], [-5.91, 2.17, 14.24], [-8.41, 6.55, 14.24], [-7.15, 4.36, 14.87], [-5.93, 6.54, 15.61], [-8.39, 2.16, 15.52], [-4.79, 4.4, 16.19], [-8.36, 6.53, 16.95], [-5.98, 2.18, 16.94], [-7.06, 4.36, 17.79], [-8.2, 2.19, 18.31], [-5.4, 0.38, 18.99], [-9.56, 4.34, 18.8], [-1.36, 6.34, 7.58], [-3.39, 2.4, 7.58], [-0.0, 4.37, 8.0], [-3.64, 0.01, 8.73], [-1.13, 2.18, 8.73], [-2.38, 4.37, 9.36], [-3.49, 2.17, 10.16], [-1.27, 0.02, 10.16], [-4.77, 4.37, 10.78], [-3.53, 6.53, 11.43], [-1.24, 2.2, 11.44], [-2.39, 4.37, 12.05], [-1.19, 0.0, 12.81], [-3.58, 2.18, 12.81], [-4.77, 4.37, 13.57], [-1.13, 2.19, 14.22], [-3.65, 0.01, 14.26], [-2.39, 4.38, 14.87], [-1.13, 0.03, 15.54], [-3.66, 2.19, 15.51], [-14.29, 4.38, 16.05], [-3.6, 0.03, 16.99], [-1.22, 2.22, 16.92], [-2.36, 4.42, 17.64], [-3.72, 2.37, 18.09], [-1.23, 0.06, 18.37], [-4.68, 4.48, 19.0], [-10.9, 6.34, 7.58], [-12.93, 2.4, 7.58], [-9.54, 4.37, 8.0], [-13.17, 0.01, 8.73], [-10.66, 2.18, 8.73], [-11.92, 4.37, 9.36], [-13.03, 2.17, 10.16], [-10.8, 0.02, 10.16], [-0.0, 4.37, 10.78], [-13.06, 6.53, 11.43], [-10.77, 2.2, 11.44], [-11.92, 4.37, 12.05], [-10.73, 0.0, 12.81], [-13.11, 2.18, 12.81], [-14.3, 4.37, 13.53], [-10.66, 2.15, 14.26], [-13.16, 0.01, 14.25], [-11.91, 4.36, 14.83], [-10.69, 6.51, 15.64], [-13.16, 2.2, 15.57], [-9.52, 4.35, 16.14], [-13.16, 0.07, 17.01], [-10.64, 2.13, 16.98], [-11.85, 4.31, 17.55], [-12.7, 2.12, 18.73], [-9.93, 0.36, 18.95], [-14.14, 4.51, 18.6], [-11.45, 3.56, 30.94], [-12.55, 0.69, 30.87], [-1.86, 5.71, 30.92], [-13.75, 4.85, 30.47], [-5.08, 2.54, 30.37], [-0.63, 1.22, 30.24], [-2.8, 3.61, 29.84], [-8.32, 5.83, 29.89], [-10.99, 5.62, 29.65], [-6.09, 4.65, 29.28], [-3.76, 0.42, 29.68], [-9.08, 3.47, 29.43], [-11.93, 2.34, 28.86], [-6.98, 1.33, 29.15], [-9.55, 1.0, 28.79], [-13.21, 0.09, 28.68], [-0.41, 3.25, 28.68], [-1.33, 5.75, 28.34], [-2.16, 1.63, 28.18], [-3.83, 4.99, 28.01], [-4.61, 2.49, 27.79], [-5.53, 0.06, 27.61], [-7.14, 3.24, 27.51], [-10.65, 4.35, 27.5], [-13.26, 4.63, 27.21], [-8.31, 5.62, 27.18], [-11.24, 0.24, 26.92], [-2.14, 3.67, 26.7], [-14.22, 1.36, 26.63], [-9.38, 2.34, 26.66], [-11.97, 2.71, 26.27], [-3.18, 0.33, 26.12], [-5.48, 4.61, 26.07], [-0.92, 5.56, 25.73], [-6.43, 1.38, 25.57], [-4.07, 2.67, 25.29], [-7.77, 3.7, 25.23], [-9.09, 0.42, 25.14], [-12.85, 5.92, 25.12], [-10.47, 4.66, 24.83], [-1.74, 2.28, 24.67], [-11.44, 1.31, 24.35], [-13.74, 3.57, 24.32], [-4.98, 6.01, 24.1], [-7.56, 5.6, 23.64], [-2.75, 4.59, 23.74], [-0.46, 0.38, 23.77], [-5.69, 3.53, 23.44], [-8.61, 2.38, 23.18], [-3.74, 1.44, 23.12], [-6.33, 1.1, 22.81], [-9.79, 0.07, 22.87], [-11.41, 3.31, 22.85], [-12.29, 5.76, 22.59], [-13.12, 1.65, 22.48], [-0.45, 4.86, 22.31], [-1.31, 2.44, 22.07], [-2.17, 6.47, 21.96], [-3.8, 3.43, 21.52], [-7.24, 4.34, 21.44], [-9.89, 4.65, 21.44], [-4.93, 5.81, 21.46], [-7.92, 0.2, 20.76], [-13.12, 3.57, 20.89], [-10.98, 1.42, 20.98], [-5.91, 2.3, 20.58], [-8.66, 2.61, 20.59], [-14.07, 0.2, 20.56], [-1.99, 4.64, 20.23], [-11.83, 5.56, 19.85], [-2.96, 1.18, 20.04], [-0.77, 2.38, 19.57]], "largest_force_eV_per_A": 0.038}, "run_times": ["structure search with the learned potential PET-MAD and D3 (153 atoms): 576 s on 16 vCPUs (AMD EPYC).", "r²SCAN+rVV10 relaxation of a slab in our DFT code, 7 runs (72 to 153 atoms): 113 to 810 s each on 16 vCPUs (AMD EPYC, Intel Xeon).", "r²SCAN+rVV10 single point of a slab in our DFT code, 7 runs (72 to 153 atoms): 54 to 260 s each on 16 vCPUs (AMD EPYC, Intel Xeon)."]}